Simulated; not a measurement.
{"formula": "CaHPO4", "space_group": "P1", "property": "relaxed structure and formation energy", "method": {"name": "r²SCAN", "program": "dft", "known_error": "On oxides and halides in our tests, it missed measured formation enthalpies by 0.07 eV per atom and volumes by 1% on average. Its competing phases and elements may have used one too. Put on one zero, their energies agreed within 0.13 meV per atom in nine of ten, but about one magnetic run in fifty ended in another state."}, "notes": ["A learned potential took the relaxation's first steps, and DFT finished it. No distortion of lower symmetry was looked for, except any that an order of spins or orbitals brings, so the crystal may be unstable against one.", "The hull is built from a list of measured and predicted phases of these elements, in the same method. Most of those were relaxed by a learned potential and then loosely by DFT, which in a few left the potential's cell as it was.", "A label such as Ca1 counts that element's sites, in the structure's order.", "The formation energy is relative to fcc Ca, H₂ molecules, black P (measured enthalpies usually start from red P or else from white P, which lies higher) and O₂ molecules.", "The gap in r²SCAN is typically 20 to 30% too narrow, by our tests."], "caution": "Some of these results are doubtful; see the notes after them.", "structure": {"cell": {"a": 6.63, "b": 6.913, "c": 7.003, "alpha": 75.92, "beta": 83.64, "gamma": 88.43}, "sites": [["Ca", "1a", 0, 0, 0], ["Ca", "1a", 0.1229, 0.4108, 0.5453], ["Ca", "1a", 0.395, 0.8995, 0.6055], ["Ca", "1a", 0.7236, 0.5485, 0.939], ["H", "1a", 0.3056, 0.2559, 0.218], ["H", "1a", 0.5622, 0.7005, 0.2961], ["H", "1a", 0.6759, 0.2366, 0.8138], ["H", "1a", 0.8261, 0.1736, 0.3173], ["P", "1a", 0.1833, 0.5012, 0.986], ["P", "1a", 0.5034, 0.9983, 0.0608], ["P", "1a", 0.6124, 0.4059, 0.4768], ["P", "1a", 0.9389, 0.9171, 0.5476], ["O", "1a", 0.0389, 0.6697, 0.0111], ["O", "1a", 0.0494, 0.0586, 0.6408], ["O", "1a", 0.0682, 0.3559, 0.9012], ["O", "1a", 0.0823, 0.7486, 0.5205], ["O", "1a", 0.2293, 0.3877, 0.2053], ["O", "1a", 0.3497, 0.9857, 0.9214], ["O", "1a", 0.3826, 0.5702, 0.8622], ["O", "1a", 0.4075, 0.0442, 0.252], ["O", "1a", 0.444, 0.2551, 0.5583], ["O", "1a", 0.5018, 0.6173, 0.4319], ["O", "1a", 0.6444, 0.816, 0.1], ["O", "1a", 0.6621, 0.177, 0.9615], ["O", "1a", 0.7299, 0.3813, 0.2838], ["O", "1a", 0.7374, 0.8486, 0.6676], ["O", "1a", 0.7601, 0.4045, 0.6313], ["O", "1a", 0.8982, 0.0382, 0.3293]], "relaxed_in": "r²SCAN", "before_relaxation": {"source": "a calculated one from the Materials Project", "space_group": "P1", "cell": {"a": 6.618, "b": 6.89, "c": 6.98, "alpha": 75.84, "beta": 83.57, "gamma": 88.43}, "sites": [["Ca", "1a", 0, 0, 0], ["Ca", "1a", 0.1219, 0.4107, 0.5413], ["Ca", "1a", 0.393, 0.8969, 0.6045], ["Ca", "1a", 0.7234, 0.5477, 0.9376], ["H", "1a", 0.3064, 0.2503, 0.2176], ["H", "1a", 0.5631, 0.7015, 0.2929], ["H", "1a", 0.681, 0.2409, 0.8095], ["H", "1a", 0.8237, 0.1761, 0.315], ["P", "1a", 0.1827, 0.4997, 0.9854], ["P", "1a", 0.5041, 0.9994, 0.0581], ["P", "1a", 0.6104, 0.4045, 0.4757], ["P", "1a", 0.9371, 0.9168, 0.5458], ["O", "1a", 0.0396, 0.6685, 0.0118], ["O", "1a", 0.0472, 0.0575, 0.6398], ["O", "1a", 0.0664, 0.3563, 0.8993], ["O", "1a", 0.0806, 0.7487, 0.5177], ["O", "1a", 0.2291, 0.3841, 0.2035], ["O", "1a", 0.3506, 0.9856, 0.9195], ["O", "1a", 0.3816, 0.5687, 0.8608], ["O", "1a", 0.4069, 0.0455, 0.2492], ["O", "1a", 0.4425, 0.2537, 0.5557], ["O", "1a", 0.5021, 0.6163, 0.43], ["O", "1a", 0.6435, 0.8159, 0.1001], ["O", "1a", 0.663, 0.1763, 0.9591], ["O", "1a", 0.7305, 0.3801, 0.2836], ["O", "1a", 0.7363, 0.8467, 0.6662], ["O", "1a", 0.7572, 0.4014, 0.6318], ["O", "1a", 0.8959, 0.0389, 0.3285]]}}, "values": {"formation_energy_eV_per_atom": -2.592, "energy_above_hull_meV_per_atom": 0, "cohesive_energy_eV_per_atom": 5.33, "band_gap_eV": 6.22, "gap_is_direct": true, "least_direct_gap_eV": 6.22, "density_g_per_cm3": 2.92, "volume_Å3_per_atom": 11.05, "magnetic_order": "none", "dimensions_of_bonding": 3, "is_polar": true, "nearest_neighbours_Å": {"H–O": 1.01, "P–O": 1.51, "Ca–O": 2.27}, "neighbours": {"Ca1": "7 O at 2.27 to 2.65 Å", "Ca2": "7 O (6 at 2.31 to 2.45 and 1 at 2.86 Å) [2 more O at 3.35 to 3.38 Å]", "Ca3 and Ca4": "8 O at 2.36 to 2.63 Å", "H1, H3 and H4": "1 O at 1.01 to 1.03 Å, facing 1 O at 1.53 to 1.57 Å (O–H···O 150 to 175°)", "H2": "1 O at 1.03 Å, facing 1 O at 1.46 Å (O–H···O 178°)", "P1, P2, P3 and P4": "4 O at 1.51 to 1.62 Å", "O1, O4, O6, O7, O9, O14 and O15": "1 P at 1.51 to 1.54 Å and 2 Ca at 2.27 to 2.57 Å", "O2 and O3": "1 P at 1.54 Å and 3 Ca at 2.41 to 2.63 Å", "O5 and O16": "1 H at 1.02 to 1.03 Å, 1 P at 1.60 Å and 1 Ca at 2.41 to 2.45 Å", "O8 and O13": "1 P at 1.52 to 1.53 Å and 1 Ca at 2.41 to 2.43 Å", "O10 and O12": "1 H at 1.01 to 1.03 Å, 1 P at 1.59 to 1.62 Å and 2 Ca at 2.53 to 2.86 Å", "O11": "1 H at 1.46 Å (bonded to another atom), 1 P at 1.54 Å and 2 Ca at 2.41 and 2.65 Å"}, "shortest_distances_of_other_pairs_Å": {"Ca–Ca": 3.74}, "lowest_mixture_of_other_formulas": [{"formula": "Ca2P2O7", "space_group": "P4_1", "share_of_atoms": 0.629, "formation_energy_eV_per_atom": -3.003}, {"formula": "CaHPO4·2H2O", "space_group": "Cc", "share_of_atoms": 0.371, "formation_energy_eV_per_atom": -1.877, "structure_is_from": "the Materials Project"}], "energy_above_that_mixture_meV_per_atom": -7}, "measured": ["Measured on CaHPO4 (triclinic, P-1): density 2.92 g/cm³.", "Measured on CaHPO4 (P-1): density 2.9 g/cm³.", "Measured on CaHPO4 (triclinic, P-1): density 2.892 g/cm³ (289 K).", "Measured on CaHPO4 (triclinic, P-1): formation enthalpy -1820 kJ/mol (298 K).", "Measured on CaHPO4 (P-1): formation enthalpy -435.2 kcal/mol, or -2.696 eV/atom (298 K).", "Measured on CaHPO4 (P-1): formation enthalpy -1814.4 kJ/mol, or -2.6864 eV/atom (single crystal, 298 K).", "Measured: volume 11.05 Å³/atom (diffraction)."], "notes_on_the_results": {"notes": ["Through their 7 O, Ca1 and Ca2 each share edges with 4 Ca and 1 P, and corners with 5 P. Through their 8 O, Ca3 and Ca4 each share edges with 4 Ca and 1 P, and corners with 6 P. Through their 4 O, P1 and P4 each share an edge with 1 Ca, and corners with 6 Ca. Through their 4 O, P2 and P3 each share an edge with 1 Ca, and corners with 5 Ca.", "Learned potentials relaxed some other structures of this formula and put them higher, and DFT didn't calculate them, so one may still be lower. The nearest is in space group P2_1/c, and is estimated to lie about 25 meV per atom higher.", "The relaxed crystal is itself among the listed phases, one from the Materials Project, and the Materials Project or the COD lists a sample in its space group.", "No moments survive from a start with parallel spins.", "The band gap is direct, at Γ."]}, "run_times": {"relaxation_and_ground_state": ["The learned potential PET-MAD, first guess at the structure, which DFT may not use (28 atoms): 23 s on 4 vCPUs (Intel Xeon).", "r²SCAN single point, 2 runs (28 atoms): 19 s (36 k-points, spin-polarised) and 24 s (140 k-points) on 16 vCPUs (AMD EPYC).", "r²SCAN relaxation (28 atoms, 36 k-points, 6 steps): 21 s on 16 vCPUs (AMD EPYC).", "r²SCAN single point with band energies, 2 runs (28 atoms, 36 k-points): 9 s (bands at 7 k-points) and 38 s (bands at 124 k-points) on 16 vCPUs (AMD EPYC).", "Together these used 31 vCPU-minutes."]}}